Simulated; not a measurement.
{"formula": "Rb4La3BiS8", "space_group": "R-3m", "property": "electric field gradients and quadrupole couplings", "method": {"name": "r²SCAN+rVV10", "program": "dft", "known_error": "In our tests on 74 crystals, 83 quadrupole couplings of various elements lay typically 10% from the measured ones, and within 25% four times in five, though small ones can be far off."}, "notes": ["The gradients are for atoms at rest. Vzz is the tensor's principal value of largest size. A coupling is the size of eQVzz/h, for the isotope's tabulated quadrupole moment Q (Stone, IAEA, INDC(NDS)-0833, 2021, and for Bi arXiv:2503.19488). A site's number counts its element's sites in the structure's order. The gradients are calculated with harder PAW data than usual, which can change the gradients at elements other than Bi by about a tenth.", "Spin–orbit coupling is left out, which can move the gradients at and beside Bi. In our tests it moved some heavy elements' by next to nothing, and Bi's in Bi₂Se₃ by over half.", "The remaining notes are on the crystal's structure and ground state.", "Without spin–orbit coupling, the gap in r²SCAN+rVV10 of a compound of Pb, Bi or Po can be far wider than the real one, as it is in PbTe and Bi₂Te₃.", "With spin–orbit coupling a gap in r²SCAN+rVV10 is usually too narrow, so it needn't be nearer the real one than the gap without."], "values": {"sites": {"Rb1": {"Vzz_1e21_V_per_m2": -4.06, "asymmetry": 0.0, "isotope": "87Rb", "quadrupole_coupling_size_MHz": 13.1, "highest_NQR_line_MHz": 6.55}, "Rb2": {"Vzz_1e21_V_per_m2": -5.09, "asymmetry": 0.08, "isotope": "87Rb", "quadrupole_coupling_size_MHz": 16.4, "highest_NQR_line_MHz": 8.22}, "La": {"Vzz_1e21_V_per_m2": 6.54, "asymmetry": 0.05, "isotope": "139La", "quadrupole_coupling_size_MHz": 32.6, "highest_NQR_line_MHz": 6.98}, "Bi": {"Vzz_1e21_V_per_m2": -4.83, "asymmetry": 0.0, "Vzz_axis": "along c", "isotope": "209Bi", "quadrupole_coupling_size_MHz": 49.3, "highest_NQR_line_MHz": 8.21}, "S1": {"Vzz_1e21_V_per_m2": 0.49, "asymmetry": 0.0, "isotope": "33S", "quadrupole_coupling_size_MHz": 0.829, "highest_NQR_line_MHz": 0.415}, "S2": {"Vzz_1e21_V_per_m2": 6.6, "asymmetry": 0.05, "isotope": "33S", "quadrupole_coupling_size_MHz": 11.1, "highest_NQR_line_MHz": 5.54}}}, "structure": {"cell": {"a": 8.513, "c": 22.819}, "sites": [["Rb", "3a", 0, 0, 0], ["Rb", "9e", 0.5, 0, 0], ["La", "9d", 0.5, 0, 0.5], ["Bi", "3b", 0, 0, 0.5], ["S", "6c", 0, 0, 0.2339], ["S", "18h", 0.1647, 0.8353, 0.5672]], "relaxed_in": "r²SCAN+rVV10", "starting_structure": "a calculated one from the Alexandria database"}, "ground_state": {"method": "r²SCAN+rVV10", "program": "dft", "energy_above_hull_meV_per_atom": 0, "magnetic_order": "none"}, "notes_on_the_results": {"notes": ["By Löwdin's projections, Bi's p orbital along the axis of Vzz holds 0.73 electrons, and the two across it 0.69 each on average. These counts move charge from anions to cations, so they compare only between sites with like neighbours, and to about 0.03 electron. In our tests an imbalance of under 0.2 electron followed the gradient poorly."]}, "run_times": {"this_property": ["r²SCAN+rVV10 single point with electric field gradients (16 atoms, 108 k-points, 800 eV cutoff): 30 s on 16 vCPUs (Intel Xeon).", "r²SCAN+rVV10 single point (16 atoms, 108 k-points): 19 s on 16 vCPUs (Intel Xeon).", "Together these used 13 vCPU-minutes."]}}